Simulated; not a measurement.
{"formula": "Ca8Pt2Ga", "space_group": "C2/m", "property": "plasma frequency and Fermi velocity", "method": {"name": "r²SCAN", "program": "The DFT code and BoltzTraP2 26.3.1", "known_error": "In our tests on 28 metals, its plasma frequencies missed the measured ones by 13% in the median and were mostly too high, most of all in the magnets Fe and FeSn, at 1.7 and 2.6 times the measured."}, "notes": ["BoltzTraP2 interpolated the bands from 4169 irreducible k-points. The sums over the Fermi surface are at 300 K, without spin–orbit coupling. The plasma frequency is Drude's, unscreened. All electrons are taken to have one mean free path λ, which isn't calculated. Correlations that make electrons heavier are left out."], "structure": {"cell": {"a": 9.046, "b": 13.275, "c": 5.682, "beta": 103.89}, "sites": [["Ca", "4g", 0, 0.2395, 0], ["Ca", "4i", 0.3717, 0, 0.196], ["Ca", "8j", 0.1944, 0.1328, 0.5827], ["Pt", "4h", 0, 0.3155, 0.5], ["Ga", "2a", 0, 0, 0]], "relaxed_in": "r²SCAN", "starting_structure": "a calculated one from the Alexandria database"}, "values": {"plasma_frequency_eV": 2.41, "rms_fermi_velocity_1e5_m_per_s": 3.36, "resistivity_times_mean_free_path_1e-16_ohm_m2": 30.5, "lowest_plasma_frequency_eV": 2.25, "highest_plasma_frequency_eV": 2.64, "resistivity_times_mean_free_path_along_best_axis_1e-16_ohm_m2": 26.3, "resistivity_times_mean_free_path_along_worst_axis_1e-16_ohm_m2": 33.6}, "ground_state": {"method": "r²SCAN", "program": "dft", "energy_above_hull_meV_per_atom": 77, "magnetic_order": "none"}, "notes_on_the_results": {"notes": ["The plasma frequency is 2.64 eV at 8° from [10−1], 2.32 at 20° from the normal to the ab plane and 2.25 along b, with a root mean square of 2.41. On their own k-mesh, these sums have 0.59 states per eV and atom at the Fermi level.", "The resistivity times λ is 26.3 × 10⁻¹⁶ Ω m² at 7° from [10−1], 32.9 along b and 33.6 at 21° from the normal to the ab plane, with a harmonic mean of 30.5."]}, "run_times": {"this_property": ["r²SCAN single point with band energies, 11 runs (11 atoms, 160 k-points): from 14 s (bands at 74 k-points) to 80 s (bands at 1,412 k-points) on 16 vCPUs (AMD EPYC), summing to 6.4 min.", "BoltzTraP2, band interpolation and Boltzmann transport, 4 runs (11 atoms): from 4 s (5 bands, 74 irreducible k-points) to 13 s (6 bands, 1,412 irreducible k-points) on 4 vCPUs (AMD EPYC), summing to 25 s.", "BoltzTraP2, band interpolation and Boltzmann transport (11 atoms, 6 bands, 4,169 irreducible k-points): 56 s on 32 vCPUs (AMD EPYC).", "Together these used 2.2 vCPU-hours."]}}